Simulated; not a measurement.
{"formula": "FePt3", "space_group": "Pmmn", "property": "plasma frequency and Fermi velocity", "method": {"name": "r²SCAN", "program": "The DFT code and BoltzTraP2 26.3.1", "known_error": "In our tests on 28 metals, its plasma frequencies missed the measured ones by 13% in the median and were mostly too high, most of all in the magnets Fe and FeSn, at 1.7 and 2.6 times the measured."}, "notes": ["BoltzTraP2 interpolated the bands from 5250 irreducible k-points. The sums over the Fermi surface are at 300 K, without spin–orbit coupling. The plasma frequency is Drude's, unscreened. All electrons are taken to have one mean free path λ, which isn't calculated. Correlations that make electrons heavier are left out.", "These are the figures of the magnetic order that is given, and can change much with that order.", "The remaining notes are on the crystal's structure and ground state.", "r²SCAN puts the magnetic metals Cr, Fe and Co too low in energy beside many of their compounds, so one that has been made can seem unstable, most of all where that element is among its competing phases.", "r²SCAN can give a metal moments that are too large, or that the real one lacks, and can choose the wrong order."], "values": {"plasma_frequency_eV": 4.6, "rms_fermi_velocity_1e5_m_per_s": 4.34, "resistivity_times_mean_free_path_1e-16_ohm_m2": 12.4, "lowest_plasma_frequency_eV": 4.23, "highest_plasma_frequency_eV": 4.87, "resistivity_times_mean_free_path_along_best_axis_1e-16_ohm_m2": 11.8, "resistivity_times_mean_free_path_along_worst_axis_1e-16_ohm_m2": 13.5, "spin_polarisation_of_current_percent": 53}, "structure": {"origin_choice": 2, "cell": {"a": 4.465, "b": 5.519, "c": 4.777}, "sites": [["Fe", "2a", 0.25, 0.25, 0.17], ["Pt", "2b", 0.25, 0.75, 0.1643], ["Pt", "4e", 0.25, 0.0036, 0.6697]], "relaxed_in": "r²SCAN", "starting_structure": "a calculated one from the Alexandria database"}, "ground_state": {"method": "r²SCAN", "program": "dft", "energy_above_hull_meV_per_atom": 64, "magnetic_order": "ferromagnetic"}, "notes_on_the_results": {"notes": ["The plasma frequency is 4.87 eV along a, 4.68 along b and 4.23 along c, with a root mean square of 4.60.", "The resistivity times λ is 11.8 × 10⁻¹⁶ Ω m² along a, 12.1 along b and 13.5 along c, with a harmonic mean of 12.4.", "The mean plasma frequency is 4.02 eV for the majority spin and 2.24 eV for the minority spin, which add in squares. In these sums the two spins have 0.24 and 0.39 states per eV and atom, with root-mean-square velocities of 6.11 and 2.69 × 10⁵ m/s. With one relaxation time, the current's spin polarisation is 53%, in favour of the majority spin.", "The remaining notes are on the crystal's structure and ground state.", "The crystal lies 64 meV per atom above another structure of this formula, a measured one (COD 9013737) in space group Pm-3m."]}, "run_times": {"this_property": ["r²SCAN single point with band energies, 25 runs (8 atoms, 756 k-points, spin-polarised): from 18 s (bands at 112 k-points) to 34 s (bands at 320 k-points) on 16 vCPUs (AMD EPYC), summing to 10 min.", "BoltzTraP2, band interpolation and Boltzmann transport, 4 runs (8 atoms): from 18 s (13 bands, 112 irreducible k-points) to 50 s (15 bands, 1,969 irreducible k-points) on 4 vCPUs (AMD EPYC), summing to 2.3 min.", "BoltzTraP2, band interpolation and Boltzmann transport (8 atoms, 17 bands, 5,250 irreducible k-points): 2.4 min on 32 vCPUs (AMD EPYC).", "Together these used 4.1 vCPU-hours."]}}